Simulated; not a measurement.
{"formula": "BaCuAs2O7", "space_group": "P2_1/c", "property": "orbital make-up of the electronic states", "method": {"name": "r²SCAN+U (U = 3 eV on Cu), with Löwdin's projections of the states", "program": "our DFT code", "known_error": "In our tests on eleven compounds of Cr to Ni, VASP's U, which acts on other orbitals than our DFT code's, gave the d states 1 to 9 points more of the valence edge, in one made the lowest empty state another band's, and moved the d states' centre up by up to 0.4 eV and the anion's p down by up to 0.6 in the five where those were compared, while another choice of orbitals often changes a share by 10 to 60% of itself."}, "notes": ["Our DFT code projects the states on free atoms' orbitals, made orthogonal by Löwdin's method, and our own script averages over energy, so counts and shares are approximate.", "A shell's centre is the mean energy of the middle 80% of its filled states, over all its element's atoms, and its marks are the means around their 10% and 90% points. Its count includes its share of the bonds, so a formally empty shell has one too.", "What a shell has below the lowest energy that is counted, as in the 2s bands of N, O and F, is left out, so its count can be short.", "Energies are from the valence-band top, and states are counted down to −12 eV, or −17 for Ba 5p and As 4s. A shell may have gaps between its marks, so its centre is a mean and needn't be a level. Weight in a distant band can pull a mark far out, and the centre too.", "The U lowers the filled states of the shell that it acts on and raises the empty ones, so these figures depend on its size.", "The shares of the highest filled and the lowest empty state are means over any states that are degenerate with them. Those within 0.3 eV can differ, since a flatter band nearby can outweigh that state.", "The rest of the states lies in shells that aren't named, such as most elements' outer s, or in no orbital, as between the atoms. Most metals' empty p shells aren't projected on, so their neighbours' counts and shares take in part of that weight.", "The empty d shell of Ba is projected on for the shares, and not for the counts.", "The d shell of Ba is wide enough to take in part of the neighbours' states, so its weight in the filled states can be too high.", "These states are calculated without spin–orbit coupling, which would split Ba 5p.", "The remaining notes are on the crystal's structure and ground state.", "In our tests on ten oxides and oxychlorides of divalent Cu, the gap in r²SCAN with a U missed measured ones by 0.4 eV on average, and was from 1.0 too narrow to 0.4 too wide.", "r²SCAN+U can choose the wrong magnetic order, or give one to a crystal that really has none."], "caution": "The crystal's structure or ground state is in some doubt; see the notes after the results.", "values": {"filled_shells": {"Ba 5p": {"electrons_per_atom": 5.9, "centre_eV": -9.84, "lower_mark_eV": -10.1, "upper_mark_eV": -8.2}, "Cu 3d": {"electrons_per_atom": 9.2, "centre_eV": -2.94, "lower_mark_eV": -5.0, "upper_mark_eV": -1.0}, "As 4s": {"electrons_per_atom": 0.5, "centre_eV": -8.49, "lower_mark_eV": -10.1, "upper_mark_eV": -5.9}, "As 4p": {"electrons_per_atom": 1.2, "centre_eV": -4.64, "lower_mark_eV": -6.9, "upper_mark_eV": -2.2}, "O 2p": {"electrons_per_atom": 5.0, "centre_eV": -2.35, "lower_mark_eV": -6.1, "upper_mark_eV": -0.5}}, "shares_within_0.3_eV_of_the_valence_band_top_percent": {"O 2p": 79, "Cu 3d": 17, "Ba 5d": 1, "As 4p": 1, "the rest": 3}, "shares_within_0.3_eV_of_the_conduction_band_bottom_percent": {"Cu 3d": 68, "O 2p": 24, "As 4p": 1, "As 4s": 1, "Ba 5d": 1, "the rest": 5}, "shares_of_the_highest_filled_state_percent": {"O 2p": 79, "Cu 3d": 17, "the rest": 3}, "shares_of_the_lowest_empty_state_percent": {"Cu 3d": 68, "O 2p": 24, "Ba 5d": 1, "As 4p": 1, "As 4s": 1, "the rest": 5}}, "structure": {"cell": {"a": 5.781, "b": 8.464, "c": 14.185, "beta": 112.69}, "sites": [["Ba", "4e", -0.0018, 0.1511, 0.2134], ["Cu", "4e", 0.333, 0.6406, 0.6203], ["As", "4e", 0.336, 0.1827, 0.0071], ["As", "4e", 0.4035, 0.0336, 0.6557], ["O", "4e", 0.0981, 0.1593, 0.896], ["O", "4e", 0.1597, 0.0593, 0.6877], ["O", "4e", 0.305, 0.0916, 0.1079], ["O", "4e", 0.3307, 0.1136, 0.5339], ["O", "4e", 0.3349, 0.6241, 0.7624], ["O", "4e", 0.3705, 0.6491, 0.4881], ["O", "4e", 0.4895, 0.6535, 0.1496]], "relaxed_in": "r²SCAN+U (U = 3 eV on Cu)", "starting_structure": "a calculated one from the Materials Project"}, "ground_state": {"method": "r²SCAN+U", "program": "our DFT code", "energy_above_hull_meV_per_atom": 0, "magnetic_order": "antiferromagnetic"}, "notes_on_the_results": {"notes": ["The highest energy at which Ba 5p holds most of the states is −9.69 eV, and the next band begins 0.25 eV above that.", "The remaining notes are on the crystal's structure and ground state.", "The electrons with a U may settle in several states, and this is the lowest that a search found in this cell."]}, "run_times": {"this_property": ["Our DFT code, r²SCAN+U single point with density of states, 2 runs (44 atoms, 45 k-points, 350-point k-mesh for the density of states, spin-polarised): 12 to 13 min each on 16 vCPUs (AMD EPYC).", "Of these, the runs added for the analysis of the shells (methods run: r²SCAN+U) used 3.3 vCPU-hours.", "Of these, the runs added for the analysis of the band edges (methods run: r²SCAN+U) used 3.4 vCPU-hours.", "A calculation may also rest on runs that weren't added for it."]}}